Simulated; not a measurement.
{"material": "amorphous Al₅₈Si₃₆Zr₆ oxide", "family": "silicate glasses and oxynitrides", "design": {"base": "Al", "second": "Si", "second_percent": 36, "third": "Zr", "third_percent": 6, "fourth": null, "fourth_percent": 0, "nitrogen": 0}, "nominal_atomic_percent": {"Al": 21.4, "O": 63.1, "Si": 13.28, "Zr": 2.21}, "method": "One cell of this glass, which learned potentials quenched from the melt and DFT then relaxed. One cell's values scatter about the glass's. Springs kept the hot anions from pairing. So fast a quench leaves more disorder than a real glass has, and the composition may really crystallise or unmix. VASP then calculated the cells in r²SCAN+rVV10 at one k-point, without spin. A cell counts as relaxed if no force is over 0.15 eV/Å. A learned potential proposes how the ions follow a strain or a field, and directions in which it slides are pinned. That can leave one cell's modulus a fifth too high. The moduli are Voigt's averages, an upper bound. Neighbours are counted within 1.32 times the cation's usual distance to its three nearest anions, and their means are over the cations. The mean bond length averages each kind of bond's median. The formation energy is from the elements' crystals and molecules, whose runs had their own cutoff and k-meshes, with no correction. The electrons' responses are plain r²SCAN's. The spectrum is of independent electrons on a finer mesh, with the empty bands raised by HSE06's shift. Tauc's line is fitted where α is 30,000 to 200,000 per cm, and no gap is given where it ends well below the cells' lowest transitions. The index is at 633 nm, from ε∞ in a finite field, with that spectrum's dispersion.", "check_against_measurements": {"summary": "Against measurements on dense films and bulk glasses of oxides and oxynitrides, this method's mean error, and its root-mean-square error in a change, were: density 1% low and 5% (45 cases); Young's modulus 18% low and 21% (29 cases); index 1% high and 3% (34 cases); dielectric constant κ 3% low and 37% (76 cases); Tauc gap 13% low and 23% (31 cases, and 1 with no value). Over amorphous materials of all sorts, they were 1% high and 2% for 50 bond lengths, and 1% high and 13% for 53 coordination numbers. No formation energy or thermal conductivity was compared.", "properties": {"density": {"bar": "met", "least_change_taken_as_resolved": "12%"}, "Young's modulus": {"bar": "missed, with an error in a change of 21% (23% among films), against a bar of 11% and 64% for predicting no change", "least_change_taken_as_resolved": "26%"}, "refractive index": {"bar": "missed, with an error in a change of 4.1% among films, against a bar of 3.5% and 19% for predicting no change", "least_change_taken_as_resolved": "7%"}, "dielectric constant κ": {"bar": "missed, with an error in a change of 37% (45% among films), against a bar of 15% and 90% for predicting no change", "least_change_taken_as_resolved": "57%"}, "Tauc gap": {"bar": "missed, with an error in a change of 23%, against a bar of 9% and 39% for predicting no change", "least_change_taken_as_resolved": "26%"}, "mean bond length": {"bar": "missed, with an error in a change of 2.7% among films, against a bar of 2% and 22% for predicting no change", "least_change_taken_as_resolved": "4%"}, "mean coordination number": {"bar": "missed, with an error in a change of 13% (15% among films), against a bar of 10% and 69% for predicting no change", "least_change_taken_as_resolved": "17%"}}}, "atoms_in_the_cell": {"Al": 22, "O": 65, "Si": 14, "Zr": 2}, "density_g_per_cm3": 2.762, "youngs_modulus_gpa": 93.815, "mean_coordination": 4.395, "mean_bond_length_angstrom": 1.767, "formation_energy_ev_per_atom": -3.105, "static_dielectric_constant": 6.257, "refractive_index": 1.587, "tauc_gap_ev": 5.287, "bulk_modulus_gpa": 64.444, "shear_modulus_gpa": 37.306, "electronic_dielectric_constant": 2.483, "hse06_gap_between_levels_at_gamma_ev": 5.486, "failures": [], "structure_from_the_learned_potential": {"cubic_cell_side_angstrom": 11.059, "positions_angstrom": {"Al": [[6.642, 5.943, 4.268], [1.746, 8.325, 4.603], [0.914, 5.957, 3.735], [9.713, 0.585, 8.137], [1.482, 6.331, 7.159], [4.236, 3.224, 0.98], [0.74, 3.624, 7.268], [10.337, 2.397, 2.436], [6.319, 9.567, 7.261], [2.741, 10.547, 5.328], [10.367, 10.123, 5.585], [6.851, 2.9, 10.502], [9.506, 5.544, 2.671], [9.789, 3.877, 0.052], [6.313, 1.091, 1.923], [9.568, 6.82, 5.113], [6.252, 4.693, 8.593], [5.016, 8.11, 4.781], [3.041, 4.077, 9.687], [5.522, 5.911, 10.834], [4.077, 10.665, 8.255], [7.854, 4.531, 6.274]], "O": [[3.451, 7.591, 9.923], [7.774, 8.986, 7.89], [1.061, 9.829, 5.182], [3.215, 2.51, 10.753], [0.572, 2.831, 5.647], [10.039, 1.125, 1.329], [9.547, 2.169, 3.927], [1.244, 7.417, 8.515], [10.594, 8.899, 1.708], [5.588, 6.501, 9.081], [7.545, 0.493, 0.847], [5.809, 2.453, 0.783], [4.832, 8.967, 8.188], [10.897, 5.201, 7.635], [9.557, 7.505, 3.528], [8.205, 5.054, 8.029], [8.103, 0.876, 7.634], [1.278, 7.706, 0.196], [3.794, 0.047, 9.879], [9.736, 8.28, 6.073], [1.966, 5.412, 9.986], [2.564, 0.42, 1.22], [0.203, 3.057, 10.792], [5.722, 0.166, 7.793], [2.255, 4.902, 3.76], [9.712, 5.293, 10.159], [4.919, 0.063, 2.179], [3.399, 8.896, 4.746], [9.598, 7.301, 8.513], [7.732, 6.016, 2.601], [6.351, 2.097, 6.125], [6.453, 2.62, 8.779], [1.792, 3.132, 8.685], [6.044, 7.548, 3.393], [5.037, 6.326, 5.145], [2.905, 0.635, 3.99], [0.955, 2.59, 2.826], [10.722, 2.135, 8.257], [9.479, 0.319, 9.893], [10.216, 9.971, 7.628], [10.358, 5.379, 4.298], [6.824, 4.173, 4.531], [3.513, 6.787, 7.334], [6.286, 1.88, 3.479], [9.573, 10.054, 3.972], [1.33, 0.828, 9.958], [9.093, 3.308, 6.214], [7.98, 8.747, 2.012], [3.648, 2.471, 2.459], [11.054, 6.147, 1.934], [4.353, 3.305, 5.03], [6.668, 4.635, 10.338], [5.98, 9.18, 5.66], [6.155, 4.646, 6.861], [4.341, 4.311, 8.49], [6.173, 7.149, 0.763], [1.502, 7.644, 3.002], [8.544, 2.6, 10.782], [9.617, 3.981, 1.81], [4.21, 4.808, 0.26], [2.122, 4.694, 6.663], [10.154, 0.765, 6.079], [7.998, 6.15, 5.458], [3.086, 10.996, 6.912], [1.131, 6.924, 5.45]], "Si": [[1.904, 7.003, 9.93], [7.002, 7.456, 2.072], [8.949, 0.961, 0.186], [0.557, 7.655, 1.606], [0.677, 2.235, 9.532], [9.394, 8.968, 2.832], [10.019, 2.257, 5.424], [5.935, 2.795, 4.717], [4.341, 7.456, 8.582], [9.296, 8.616, 7.653], [3.536, 0.788, 2.476], [2.745, 0.876, 10.733], [6.68, 1.501, 7.583], [9.597, 5.684, 8.62]], "Zr": [[2.22, 3.01, 4.135], [4.192, 4.922, 6.446]]}}, "structure_relaxed_by_dft": {"cubic_cell_side_angstrom": 10.992, "positions_angstrom": {"Al": [[6.61, 5.921, 4.229], [1.746, 8.281, 4.558], [0.926, 5.915, 3.675], [9.674, 0.586, 8.072], [1.478, 6.306, 7.093], [4.2, 3.204, 0.974], [0.721, 3.606, 7.232], [10.257, 2.348, 2.445], [6.302, 9.55, 7.212], [2.708, 10.493, 5.329], [10.306, 10.04, 5.595], [6.82, 2.882, 10.446], [9.445, 5.504, 2.646], [9.75, 3.823, 0.071], [6.256, 1.043, 1.889], [9.561, 6.759, 5.092], [6.236, 4.666, 8.532], [5.007, 8.094, 4.749], [3.023, 4.062, 9.634], [5.467, 5.894, 10.744], [4.043, 10.6, 8.232], [7.808, 4.507, 6.224]], "O": [[3.443, 7.539, 9.855], [7.724, 8.921, 7.871], [1.051, 9.764, 5.161], [3.187, 2.475, 10.69], [0.56, 2.808, 5.618], [9.963, 1.068, 1.347], [9.454, 2.109, 3.924], [1.237, 7.432, 8.418], [10.526, 8.882, 1.699], [5.576, 6.468, 8.988], [7.476, 0.445, 0.804], [5.766, 2.428, 0.775], [4.808, 8.924, 8.106], [10.818, 5.192, 7.58], [9.521, 7.463, 3.514], [8.143, 5.042, 7.986], [8.046, 0.825, 7.593], [1.258, 7.696, 0.161], [3.79, 10.988, 9.876], [9.698, 8.199, 6.08], [1.925, 5.395, 9.871], [2.485, 0.411, 1.24], [0.24, 3.017, 10.765], [5.663, 0.189, 7.755], [2.295, 4.893, 3.726], [9.663, 5.236, 10.122], [4.854, 0.033, 2.161], [3.39, 8.865, 4.732], [9.546, 7.269, 8.554], [7.684, 5.996, 2.553], [6.332, 2.075, 6.071], [6.438, 2.625, 8.721], [1.796, 3.108, 8.626], [6.0, 7.521, 3.359], [5.028, 6.314, 5.128], [2.87, 0.65, 3.998], [0.931, 2.59, 2.824], [10.637, 2.161, 8.222], [9.447, 0.286, 9.822], [10.185, 9.899, 7.608], [10.312, 5.317, 4.252], [6.783, 4.149, 4.462], [3.476, 6.754, 7.267], [6.252, 1.828, 3.443], [9.498, 10.002, 3.996], [1.324, 0.787, 9.863], [9.031, 3.282, 6.204], [7.93, 8.726, 2.001], [3.616, 2.458, 2.445], [10.98, 6.116, 1.891], [4.327, 3.269, 4.99], [6.621, 4.614, 10.29], [5.992, 9.171, 5.6], [6.121, 4.601, 6.798], [4.317, 4.288, 8.434], [6.1, 7.142, 0.732], [1.511, 7.612, 2.955], [8.508, 2.559, 10.712], [9.545, 3.929, 1.818], [4.155, 4.782, 0.233], [2.098, 4.661, 6.607], [10.104, 0.752, 6.094], [7.974, 6.11, 5.409], [3.025, 10.952, 6.918], [1.109, 6.877, 5.387]], "Si": [[1.88, 6.991, 9.833], [6.948, 7.439, 2.033], [8.896, 0.915, 0.178], [0.549, 7.634, 1.578], [0.687, 2.215, 9.479], [9.335, 8.937, 2.834], [9.951, 2.229, 5.409], [5.905, 2.767, 4.665], [4.325, 7.418, 8.504], [9.252, 8.558, 7.654], [3.483, 0.78, 2.478], [2.715, 0.842, 10.684], [6.645, 1.496, 7.535], [9.537, 5.654, 8.593]], "Zr": [[2.204, 3.003, 4.135], [4.164, 4.894, 6.397]]}}, "run_times": ["melt and quench on the learned potential PET-MAD-S 1.6 (with VASP's single points, to correct its pressure), 6 runs (98 to 103 atoms): 4,995 to 6,305 s each on 4 vCPUs (AMD EPYC).", "r²SCAN+rVV10 relaxation in VASP, 6 runs (98 to 103 atoms): 166 to 470 s each on 16 vCPUs (AMD EPYC, Intel Xeon).", "r²SCAN response to a field in VASP, 4 runs (98 to 103 atoms): 455 to 1,171 s each on 16 vCPUs (AMD EPYC, Intel Xeon).", "r²SCAN response to a field in VASP (again, by damped steps, as the Born charges had missed their sum rule) (103 atoms): 1,535 s on 16 vCPUs (AMD EPYC).", "r²SCAN+rVV10 force constants in VASP, 4 runs (98 to 103 atoms): 218 to 701 s each on 16 vCPUs (AMD EPYC).", "r²SCAN+rVV10 elastic constants in VASP, 6 runs (98 to 103 atoms): 339 to 706 s each on 16 vCPUs (AMD EPYC, Intel Xeon).", "HSE06 levels in VASP, 4 runs (98 to 103 atoms): 73 to 135 s each on 16 vCPUs (AMD EPYC, Intel Xeon).", "r²SCAN optical spectrum in VASP, 4 runs (98 to 103 atoms): 193 to 466 s each on 16 vCPUs (AMD EPYC, Intel Xeon)."]}